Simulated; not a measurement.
{"formula": "Sr2PtIrO6", "space_group": "C2/m", "property": "refractive index and optical absorption", "method": {"name": "r²SCAN by independent particles, moved to HSE06's gap, without excitons, local fields, phonons or spin–orbit coupling", "program": "dft", "known_error": "In our test on PbTe, whose gap spin–orbit coupling nearly closes, this method falsely made it a solar cell of 28% efficiency."}, "notes": ["Spin–orbit coupling, which is left out, may change the gap and this spectrum.", "The onsets share the error of HSE06's gap. In our one test on a magnet of a 4d or 5d metal HSE06's gap was about 2 eV wider than the measured one, and in 44 magnetic insulators of 3d metals it missed by 0.7 eV on average.", "The remaining notes are on the crystal's structure and ground state.", "The ground state's two gaps alone don't show whether spin–orbit coupling has inverted the bands.", "With spin–orbit coupling a gap in r²SCAN is usually too narrow, unless the bands are inverted, so it needn't be nearer the real one than the gap without.", "The magnetic orders were compared without spin–orbit coupling, which is strong on Ir, and can change which is lowest.", "r²SCAN can choose the wrong magnetic order, or give one to a crystal that really has none."], "caution": "Some of these results are doubtful; see the notes after them.", "structure": {"cell": {"a": 10.709, "b": 5.384, "c": 4.956, "beta": 108.01}, "sites": [["Sr", "4i", 0.2282, 0, 0.713], ["Pt", "2a", 0, 0, 0], ["Ir", "2d", 0, 0.5, 0.5], ["O", "4i", 0.3302, 0, 0.2305], ["O", "8j", 0.0747, 0.2473, 0.3046]], "relaxed_in": "r²SCAN", "starting_structure": "a calculated one from the Alexandria database"}, "values": {"refractive_index_at_long_wavelengths": 3.23, "electronic_permittivity": 10.4, "refractive_index_at_589_nm": 2.27, "refractive_index_at_589_nm_by_polarisation": {"at 10° from c": 2.19, "along b": 2.46, "nearly perpendicular to the bc plane": 2.64}, "birefringence_at_long_wavelengths": 0.957, "birefringence_at_589_nm": 0.455, "abbe_number": null, "onset_of_direct_absorption_at_1_per_μm_eV": 1.22, "onset_above_band_gap_eV": 0.07, "onset_of_direct_absorption_at_10_per_μm_eV": 1.33, "direct_absorption_at_589_nm_per_μm": 38, "efficiency_of_an_ideal_solar_cell_0.5_μm_thick_by_direct_absorption_percent": 30.9}, "ground_state": {"method": "r²SCAN", "program": "dft", "energy_above_hull_meV_per_atom": 35, "magnetic_order": "antiferromagnetic"}, "notes_on_the_results": {"notes": ["Spin–orbit coupling takes much of r²SCAN's gap, so this spectrum, which lacks it, may be far from the real one.", "Every transition is moved up by 0.87 eV, which makes the least direct gap 1.20 eV, as in HSE06. The band gap in HSE06 is 1.16 eV, and without phonons nothing is absorbed between the two.", "The transition across r²SCAN's least direct gap is weak: its Kane energy 2|p|²/m is 0.04 eV, as a mean over polarisations. The first transition at that point whose mean Kane energy is 1 eV or more lies 3.00 eV higher.", "Some polarisation reaches 1 per μm at 1.20 eV, and at 1.29 eV all of them do, a spread of 0.10 eV. The first polarisation lies along b and the last nearly perpendicular to the bc plane, 90° apart.", "Up to 8 eV, the mean ε₂, smoothed, has 5 peaks, of which the lowest in energy and the most prominent are 23 at 1.5 eV, 6.6 at 2.1 eV, 6.7 at 3.6 eV and 4.4 at 5.2 eV.", "Light of 589 nm lies above the direct gap, so the index there is the real part of a complex one, which we haven't tested and which can change fast with the wavelength. The mean index doesn't rise from 656 nm to 486, where it is 2.10 and 1.44, so it has no Abbe number.", "Sunlight (AM1.5G) offers 42.2 mA/cm² above the band gap of 1.16 eV, of which a film 500 nm thick on a mirror, with no reflection at its front, absorbs 39.0. With only the radiative loss of a perfect absorber with that gap, a film's efficiency would be 30.9%. That is as uncertain as the absorption near the edge.", "The shift exceeds the gap that it corrects, so the strength of the absorption near the edge is uncertain. Where that absorption is strong, the index is uncertain too, even at long wavelengths. In a magnet one shift for all transitions is crude, and those within an ion's own shell, which colour many such crystals, are missing. If p, d or f levels of Pt and Ir form a band edge, spin–orbit coupling mixes them, which can brighten a weak or forbidden transition, though not one that parity forbids, and can shrink the spread between polarisations.", "HSE06 can hold up moments and open a false gap in a compound of a 4d or 5d metal that is really a metal, as many ruthenates and molybdates are.", "The remaining notes are on the crystal's structure and ground state.", "Without a U, the gap in r²SCAN of a compound with moments on an open d shell can be several times too narrow."]}, "run_times": {"this_property": ["HSE06 single point with band energies (20 atoms, 30 k-points, bands at 6 k-points, spin-polarised): 75 s on 16 vCPUs (AMD EPYC).", "r²SCAN single point with independent-particle optics, 2 runs (20 atoms, 320 k-points, spin-polarised): 43 s (1 k-point for the optics, 64 empty bands) and 21 min (99 empty bands) on 16 vCPUs (AMD EPYC).", "Together these used 6.0 vCPU-hours."]}}